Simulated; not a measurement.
{"formula": "C9H9N3O2", "space_group": "P-1", "property": "relaxed structure and formation energy", "method": {"name": "r²SCAN+rVV10", "program": "dft", "known_error": "On molecular and organic crystals with hydrogen in our tests, none with a Hubbard U, it put 14 formation energies 0.1 eV per atom below their measured enthalpies, and made volumes 5% too small, on average. Its competing phases and elements may have used any of our builds. Put on one zero, their energies agreed within 0.13 meV per atom in nine of ten, but about one magnetic run in fifty ended in another state."}, "notes": ["The hull is built from a list of measured and predicted phases of these elements, in the same method. Most of those were relaxed by a learned potential and then loosely by DFT, which in a few left the potential's cell as it was.", "The formation energy leaves out zero-point energy, which matters with so much hydrogen.", "The cohesive energy is relative to free atoms, and not to free molecules.", "An organic compound can lie far above the hull and still keep, since its bonds change only over high barriers.", "The groups are judged by their atoms' distances, and leave out bonds to metals.", "A label such as C1 counts that element's sites, in the structure's order.", "The formation energy is relative to graphite, H₂ molecules, O₂ molecules and N₂ molecules.", "Our list of phases has no other structure of this formula, so none was compared."], "caution": "Some of these results are doubtful; see the notes after them.", "structure": {"cell": {"a": 6.419, "b": 6.853, "c": 10.578, "alpha": 76.56, "beta": 75.38, "gamma": 66.4}, "sites": [["C", "2i", 0.0055, 0.2686, 0.2724], ["C", "2i", 0.0429, 0.761, 0.3306], ["C", "2i", 0.0523, 0.7349, 0.591], ["C", "2i", 0.1418, 0.6925, 0.8249], ["C", "2i", 0.1582, 0.2276, 0.4497], ["C", "2i", 0.1641, 0.2133, 0.5829], ["C", "2i", 0.2534, 0.7257, 0.3684], ["C", "2i", 0.2577, 0.7143, 0.4988], ["C", "2i", 0.375, 0.2261, 0.1112], ["H", "2i", 0.0619, 0.8026, 0.898], ["H", "2i", 0.3045, 0.71, 0.7726], ["H", "2i", 0.1803, 0.529, 0.8794], ["H", "2i", 0.3213, 0.1779, 0.6181], ["H", "2i", 0.2931, 0.1881, 0.0467], ["H", "2i", 0.4063, 0.7097, 0.2931], ["H", "2i", 0.4145, 0.6907, 0.5311], ["H", "2i", 0.3928, 0.3819, 0.0719], ["H", "2i", 0.4551, 0.8969, 0.8817], ["O", "2i", 0.1338, 0.2077, 0.8425], ["O", "2i", 0.2235, 0.7674, 0.1126], ["N", "2i", 0.044, 0.774, 0.1919], ["N", "2i", 0.2344, 0.2338, 0.2422], ["N", "2i", 0.3342, 0.2079, 0.3456]], "relaxed_in": "r²SCAN+rVV10", "before_relaxation": {"source": "a measured one from the Crystallography Open Database", "space_group": "P-1", "cell": {"a": 6.58, "b": 7.205, "c": 10.752, "alpha": 75.07, "beta": 74.67, "gamma": 66.73}, "sites": [["C", "2i", 0.008, 0.2638, 0.2784], ["C", "2i", 0.0376, 0.7573, 0.3322], ["C", "2i", 0.0474, 0.7388, 0.5874], ["C", "2i", 0.1367, 0.6977, 0.8176], ["C", "2i", 0.1582, 0.2223, 0.4511], ["C", "2i", 0.1637, 0.2112, 0.583], ["C", "2i", 0.2431, 0.7224, 0.3685], ["C", "2i", 0.2482, 0.7134, 0.4951], ["C", "2i", 0.3707, 0.212, 0.1171], ["H", "2i", 0.0456, 0.7087, 0.9032], ["H", "2i", 0.2098, 0.7971, 0.7929], ["H", "2i", 0.2482, 0.5625, 0.8186], ["H", "2i", 0.2966, 0.184, 0.6108], ["H", "2i", 0.2979, 0.1798, 0.0632], ["H", "2i", 0.3741, 0.7057, 0.3057], ["H", "2i", 0.3819, 0.691, 0.5204], ["H", "2i", 0.3915, 0.3406, 0.0782], ["H", "2i", 0.4856, 0.8941, 0.8758], ["O", "2i", 0.1339, 0.2155, 0.8375], ["O", "2i", 0.2155, 0.7495, 0.1169], ["N", "2i", 0.0392, 0.7648, 0.1949], ["N", "2i", 0.2315, 0.2269, 0.2468], ["N", "2i", 0.3309, 0.2003, 0.3489]]}}, "values": {"formation_energy_eV_per_atom": -0.061, "energy_above_hull_meV_per_atom": 352, "cohesive_energy_eV_per_atom": 4.87, "band_gap_eV": 1.6, "gap_is_direct": false, "least_direct_gap_eV": 1.63, "density_g_per_cm3": 1.56, "volume_Å3_per_atom": 8.87, "magnetic_order": "none", "covalent_groups_of_non_metals_per_formula_unit": {"C9H9N3O2": 1}, "dimensions_of_bonding": 0, "is_polar": false, "nearest_neighbours_Å": {"C–H": 1.08, "O–N": 1.23, "C–N": 1.35, "N–N": 1.35, "C–C": 1.37}, "neighbours": {"C1, C2 and C5": "1 N at 1.35 to 1.45 Å and 2 C at 1.38 to 1.48 Å", "C3": "3 C (1 at 1.40, 1 at 1.41 and 1 at 1.43 Å)", "C4": "3 H at 1.09 Å and 1 C at 1.48 Å", "C6, C7 and C8": "1 H at 1.08 Å and 2 C at 1.37 to 1.42 Å (C–C–C 116 to 119°)", "C9": "3 H at 1.09 Å and 1 N at 1.45 Å", "H1, H2, H3, H4, H5, H6, H7, H8 and H9": "1 C at 1.08 to 1.09 Å", "O1 and O2": "1 N at 1.23 Å", "N1": "2 O at 1.23 Å (123° apart) and 1 C at 1.45 Å", "N2": "1 N at 1.35 Å and 2 C at 1.35 and 1.45 Å", "N3": "1 N at 1.35 Å and 1 C at 1.35 Å (N–N–C 104°)"}, "lowest_mixture_of_other_formulas": [{"formula": "NH4CH2O2N", "space_group": "Ibam", "share_of_atoms": 0.478, "formation_energy_eV_per_atom": -0.731, "structure_is_from": "the Materials Project"}, {"formula": "C", "share_of_atoms": 0.348}, {"formula": "NH3", "space_group": "P2_13", "share_of_atoms": 0.174, "formation_energy_eV_per_atom": -0.365, "structure_is_from": "the Materials Project"}], "energy_above_that_mixture_meV_per_atom": 352}, "measured": ["Measured at 294 K: a = 6.580 Å, b = 7.205 Å, c = 10.752 Å, α = 75.07°, β = 74.67° and γ = 66.73° (Chen et al., Acta Crystallographica E, 2009; COD 2222727). The relaxed volume is 8.3% smaller. In the measured cell, the relaxed fractional coordinates put every atom but H within 0.15 Å of its measured place, and every H within 0.74 Å. A measured place of H is often rough, above all where it was found with X-rays, which hardly see H and put it too near the atom that it is bonded to.", "Measured: volume 9.67 Å³/atom (294 K, diffraction).", "Measured: volume 9.28 Å³/atom (298 K, diffraction)."], "notes_on_the_results": {"notes": ["DFT reaches this structure both by itself and after a learned potential has taken the relaxation's first steps. No distortion of lower symmetry was looked for, except any that an order of spins or orbitals brings, so the crystal may be unstable against one.", "Its volume ends 8% smaller than in the measured structure from which it began. The calculation leaves out thermal and zero-point expansion.", "The strongest bonds, judged by their lengths, form separate C₉H₉O₂N₃ groups, and the shortest contact between those is H–H at 2.32 Å. Between atoms other than H it is C–O at 3.04 Å.", "No moments survive from a start with parallel spins.", "The band gap is indirect, from a point near k = (−0.1, 0.2, 0.4) to a point near k = (0.3, 0.32, −0.22). The least direct gap lies at a point near k = (0.06, −0.2, 0.47). Here k is in the reciprocal axes of the conventional cell.", "In our tests on crystals of molecules, so narrow a gap in r²SCAN+rVV10 was typically 25 to 40% narrower than HSE06's, which may itself be too narrow."]}, "run_times": {"relaxation_and_ground_state": ["The learned potential PET-MAD, first guess at the structure, which DFT may not use (46 atoms): 48 s on 4 vCPUs (AMD EPYC).", "r²SCAN+rVV10 single point, 2 runs (46 atoms, spin-polarised): 9 s (18 k-points) and 12 s (24 k-points) on 16 vCPUs (AMD EPYC).", "r²SCAN+rVV10 relaxation, 5 runs (46 atoms): from 8 s (24 k-points, 2 steps) to 25 s (18 k-points, 16 steps) on 16 vCPUs (AMD EPYC), summing to 93 s.", "r²SCAN+rVV10 single point with band energies, 2 runs (46 atoms, 24 k-points): 12 s (bands at 61 k-points) and 22 s (bands at 115 k-points) on 16 vCPUs (AMD EPYC).", "Together these used 43 vCPU-minutes."]}}